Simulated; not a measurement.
{"formula": "Y2B3C", "space_group": "Pmm2", "property": "optical response and colour of a metal", "method": {"name": "r²SCAN", "program": "our DFT code", "known_error": "In our tests on 21 metals, its reflectance near 633 nm missed the measured one by 4 percentage points in the median, but by 19 to 28 in copper, TiN and AuAl₂, and in an earlier test by 38 in VN."}, "notes": ["The spectrum is that of independent particles, without local fields or spin–orbit coupling. The free electrons' damping isn't calculated, but taken as 0.1 eV. The transitions between bands are smeared by 0.1 eV, and their lifetimes, which would smooth peaks and dips, are left out.", "A reflectance is a flat surface's at normal incidence, and the colour is that of its mirror reflection in daylight. They and ε are means over polarisations. The film is free-standing and has that mean ε, and the sunlight is AM1.5G. The sphere is far smaller than the wavelength, and a value for a range is a mean over photon energy. The dip is the lowest clear local minimum from 390 to 750 nm, and its place is only rough.", "The lowest plasmon is taken as the first energy at which ε₁ rises through zero with an ε₂ under 2, or under 5 if that zero is sharp. The strongest peak of energy loss can lie far higher. Over 8 eV ε₁ often grazes zero, so the plasmon can be many eV wide, and another zero could have counted. Its energy hasn't been tested against measurement."], "structure": {"cell": {"a": 3.17, "b": 3.916, "c": 5.486}, "sites": [["Y", "1a", 0, 0, 0], ["Y", "1c", 0.5, 0, 0.4911], ["B", "1b", 0, 0.5, 0.3253], ["B", "1b", 0, 0.5, 0.668], ["B", "1d", 0.5, 0.5, 0.8352], ["C", "1d", 0.5, 0.5, 0.1563]], "relaxed_in": "r²SCAN", "starting_structure": "a calculated one from the Alexandria database"}, "values": {"unscreened_plasma_energy_of_free_electrons_eV": 4.83, "least_unscreened_plasma_energy_over_polarisations_eV": 4.37, "polarisation_of_plasmon_and_onset": "along a", "lowest_plasmon_eV": 18.58, "interband_onset_eV": null, "reflectance_percent": {"450 nm": 40, "550 nm": 37, "633 nm": 35, "650 nm": 34}, "permittivity_at_633_nm": {"ε1": 5.8, "ε2": 9.1}, "dip_in_reflectance": {"wavelength_nm": 720, "reflectance_percent": 34}, "interband_ε2": {"0.5 eV": 24, "0.75 eV": 15, "1 eV": 8.4, "1.25 eV": 7.2, "1.5 eV": 7.3, "2 eV": 9.0, "3 eV": 12, "5 eV": 7.0}, "colour_CIELAB": {"L*": 67, "a*": -1, "b*": -3, "C*": 4}, "sunlight_absorbed_by_an_opaque_piece_percent": 53, "daylight_through_a_10_nm_film_percent": 39, "width_of_hyperbolic_range_eV": 0.0, "absorption_of_a_small_sphere_in_water_um2_per_um3": {"400 to 700 nm": 15, "700 to 1350 nm": 12}, "mean_interband_ε2_from_800_to_2500_nm": 12}, "ground_state": {"method": "r²SCAN", "program": "our DFT code", "energy_above_hull_meV_per_atom": 123, "magnetic_order": "none"}, "repeats": [{"of": "a metal's optical spectrum", "report": ["Where the record gives no value, any figure that this repeat has for it isn't a value either.", "Optical spectrum by independent particles, in VASP with r²SCAN, on the structure that r²SCAN relaxed in our DFT code, without local fields or spin–orbit coupling. It takes from our DFT code what the highest bands add to ε₁. The free electrons' damping isn't calculated, but taken as 0.1 eV. VASP smears the transitions by 0.22 eV, against 0.1 in our DFT code, so more of the lowest ones' absorption can show at 0.5 eV.", "The free electrons' plasma energy is 4.76 eV (5.3 along a, 4.3 along b and 4.7 along c). The plasmon is given for light polarised along a, where the crystal conducts best. That polarisation's ε₁ first rises through zero at 1.38 eV, but with an ε₂ of 7.3 that is too damped to count as a plasmon. The lowest zero that is sharp, or has little loss, is the plasmon at 18.55 eV.", "The transitions between bands give a mean ε₂ of 25 at 0.5 eV, 8.1 at 1 eV, 9.7 at 2 eV, 11 at 3 eV and 7.1 at 5 eV. Up to 8 eV, it has a peak of 12 at 2.7 eV. For light polarised along a, their ε₂ is already over 1 at 0.3 eV, the lowest energy that is looked at, so no onset is given. A clear window, in which it stays under 1 just above the plasmon, is looked for only where the plasmon lies under 5 eV.", "At 633 nm (1.96 eV) the mean ε is 5.5 + 9.8i, which carries no surface plasmon at this wavelength, so that the quality −ε₁/ε₂ counts as 0, and a flat surface reflects 36%, as a mean over polarisations. By axis it reflects 38% along a, 36% along b and 34% along c, a contrast of 5 points by the unrounded values.", "It reflects 40% at 450 nm, 37% at 550 nm and 36% at 650 nm, with a dip to 35% at 704 nm. In daylight that is a lightness L* of 67, with a* = 0 (red is positive and green negative) and b* = −3 (yellow is positive and blue negative), for a chroma of 3.", "An opaque piece absorbs 53% of sunlight (AM1.5G), and a free film 10 nm thick, with its ε averaged over directions, would pass 39% of daylight.", "A sphere of it in water, far smaller than the wavelength, has a cross-section for absorption, in μm² for each μm³, of 15 from 400 to 700 nm and 12 from 700 to 1350 nm, as means over photon energy. Between 0.5 and 5 eV its most prominent peak is at 1.27 eV, where it is 16 and ε is −3.5 + 6.0i for the polarisation that absorbs most. By 5 eV it has risen further, to 38. The sphere's plasmon needs ε₁ near −3.5 and a small ε₂.", "From 800 to 2500 nm the transitions between bands give a mean ε₂ of 12. Within that range their ε₂ is 25 at 0.5 eV, 17 at 0.75 eV, 8.1 at 1 eV, 6.3 at 1.25 eV and 8.6 at 1.5 eV.", "From 7.15 eV to 8 eV, the highest that is looked at, ε₁ is negative for one polarisation and positive for another, and that is the widest of several such stretches. But to count as hyperbolic it has to be larger in size than ε₂ in both, and no such range is 0.05 eV wide. Within that stretch it comes nearest at 7.74 eV, where ε is 0.93 + 7.2i along a, 2.9 + 10i along b and −0.17 + 6.7i along c.", "These values are from the mean of the spectra on several k-meshes, whose plasma energies are 4.7, 4.8 and 4.8 eV."]}], "notes_on_the_results": {"notes": ["The free electrons' plasma energy is 4.83 eV (5.4 along a, 4.4 along b and 4.7 along c). The plasmon is given for light polarised along a, where the crystal conducts best. That polarisation's ε₁ first rises through zero at 1.48 eV, but with an ε₂ of 8.0 that is too damped to count as a plasmon. The lowest zero that is sharp, or has little loss, is the plasmon at 18.58 eV.", "Up to 8 eV, the mean ε₂ of the transitions between bands has a local peak of 12 at 2.8 eV. For light polarised along a, the ε₂ of the transitions between bands is already over 1 at 0.3 eV, the lowest energy that is looked at, so no onset is given. A clear window, in which it stays under 1 just above the plasmon, is looked for only where the plasmon lies under 5 eV.", "At 633 nm, depending on the polarisation, it reflects 36% along a, 35% along b and 33% along c, a contrast of 3 points.", "Between 0.5 and 5 eV, a small sphere of it in water absorbs with its most prominent peak at 1.40 eV, where its cross-section for each volume is 16 μm² per μm³ and ε is −3.5 + 7.4i for the polarisation that absorbs most. By 5 eV that cross-section has risen further, to 37. The sphere's plasmon needs ε₁ near −3.5 and a small ε₂.", "From 7.13 eV to 8 eV, the highest that is looked at, ε₁ is negative for one polarisation and positive for another, and that is the widest of several such stretches. But to count as hyperbolic it has to be larger in size than ε₂ in both, and no such range is 0.05 eV wide. Within that stretch it comes nearest at 7.32 eV, where ε is 0.44 + 7.0i along a, 4.2 + 7.3i along b and −0.29 + 7.2i along c."]}, "run_times": {"this_property": ["Our DFT code, r²SCAN single point with independent-particle optics (6 atoms, 864 k-points, 432-point k-mesh for the optics, 51 bands, k·p interpolation between the k-points): 73 s on 4 vCPUs (Intel Xeon)."]}}